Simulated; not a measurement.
{"material": "amorphous SiO₂/largely crystalline HfO₂ with an oxide layer of 75% Mo and 25% Ba", "family": "dipole layers between amorphous silica and largely crystalline hafnia", "design": {"dopant": "Mo", "codopant": "Ba", "share": 25}, "added_cations_1e14_per_cm2": {"Ba": 1.81, "Mo": 5.44}, "method": "Learned potentials made this structure. NEP89 quenched the two films, and PET-MAD relaxed them, and then, with every mass set to 25 u, melted the middle of the stack at 5000 K, held it at 3200 K for 4.5 ps, cooled it to 1400 K in 9 ps and then to 100 K, and relaxed it. r²SCAN at 500 eV (PAW, Γ point, dipole correction) then relaxed it for up to 12 steps, towards 0.12 eV/Å. Atoms tagged 0 stayed where the potentials put them, and those tagged 2 moved as one body. The undoped stacks' and crystalline oxides' values were calculated beforehand in the DFT code, with the same PAW files. A threshold shift is the vacuum step of a blank, which is the same stack with a layer of HfO₂, less this stack's.", "check_against_measurements": "This method missed its check: for six elements, differences between mean shifts were 0.32 V off, where 0.25 was allowed and predicting no change gives 0.44. That supports a large change's direction, and not its size. The other quantities are unchecked. No measured shift was compared for Ba. No measured shift was compared for Mo.", "limits": "There is no silicon channel, gate metal or fixed charge, and the layer was put at the interface by hand. The potentials have no explicit long-range electrostatics. PET-MAD's energies favour large dipoles more than r²SCAN's do, so it probably exaggerates differences between layers. The slab's free faces can set its gap. The melt's height is fixed by an assumed volume for each oxide, which the added thickness mostly repeats.", "note": "This is one small glass. Its step scatters from glass to glass by 0.6 to 1.2 V, depending on the layer, so only the mean of many is a prediction. A state's shares are as the DFT code divides it among the atoms, and another division would give other shares.", "zero_of_the_shifts": "The blank only adds HfO₂ to HfO₂, which should shift nothing, yet its vacuum step lies 0.26 ± 0.05 V from that of the stack with no layer, for an unknown cause. So the zero of these shifts is unsure by about that much, and those from the blank were mostly more negative than the measured ones.", "threshold_shift_of_all_cells_V": {"mean": -0.727, "standard_error": 0.089, "cells": 125, "mean_from_the_stack_with_no_layer": -0.458}, "r2SCAN": {"vacuum_step_hafnia_less_silica_eV": 1.755, "slab_gap_eV": 1.482, "highest_filled_state_shares": {"O": 0.95, "Si": 0.0, "Hf": 0.05, "Ba": 0.0, "Mo": 0.0}, "lowest_empty_state_shares": {"O": 0.54, "Si": 0.46, "Hf": 0.0, "Ba": 0.0, "Mo": 0.0}, "threshold_shift_V": -3.445, "largest_force_left_eV_per_angstrom": 0.426, "dopants": {"Ba": {"effective_coordination_number": 6.67, "oxygen_bond_angstrom": 2.775, "share_of_its_oxygens_on_Si": 0.08, "share_of_its_oxygens_on_Hf": 0.69}, "Mo": {"effective_coordination_number": 4.58, "oxygen_bond_angstrom": 1.829, "share_of_its_oxygens_on_Si": 0.07, "share_of_its_oxygens_on_Hf": 0.63}}, "Si_O_Si_bridges": 46, "oxygens_on_one_Si": 3, "O_O_bonds": 0}, "structure_from_the_learned_potentials": {"cell_angstrom": [10.5, 10.5, 31.0], "elements": "O O O O O O O O O Si O O Si Si O Si Si Si O O O O O O O Si O O O O O Si O O O O O O O O O O Si Si Si O Si O O O Si O O O Si Si O O Si Si Si O Si O Si Si O O Si O Si Si O Hf O O O O O O O Hf Hf O O O Hf Hf O Hf O O O Hf Hf O Hf O O O Hf O O O O O O Hf O O O O Hf O O Hf O Hf Hf O O O O Hf O Hf O O O O O Hf O Hf Hf O Hf Hf O Hf O Hf O O O O O O O O O Ba O O O Mo O O O O O Mo Mo O O O Mo O O Mo Mo Ba", "tags": "1001000100101011101011011101100011011110001100100000001011101111101100002221211212211121211222111111121212112122211111221221121112222212212221221111111111111111111111111111", "positions_angstrom": [[3.88, 0.318, 10.075], [7.977, 2.748, 7.11], [0.426, 9.484, 7.692], [1.278, 0.212, 20.094], [2.584, 2.646, 5.982], [4.185, 0.449, 6.444], [9.515, 9.741, 5.506], [1.58, 5.649, 10.087], [2.039, 4.202, 8.009], [7.746, 1.691, 8.306], [0.56, 9.946, 12.057], [6.371, 1.012, 7.849], [2.745, 1.276, 9.625], [0.568, 9.525, 6.066], [5.846, 4.364, 12.958], [5.275, 4.949, 9.85], [1.597, 5.69, 11.706], [9.56, 9.828, 8.48], [6.375, 10.253, 10.529], [1.297, 8.131, 5.568], [8.579, 6.153, 10.367], [2.17, 9.636, 14.242], [8.597, 4.931, 5.868], [8.949, 8.225, 12.101], [7.55, 2.046, 9.878], [2.298, 2.673, 12.312], [0.085, 3.268, 6.48], [7.955, 5.998, 12.884], [5.502, 6.127, 10.912], [8.351, 9.051, 7.725], [9.152, 0.88, 8.31], [5.559, 10.349, 7.102], [3.855, 2.59, 12.714], [0.121, 6.219, 12.121], [2.138, 6.81, 7.744], [2.086, 2.219, 10.668], [9.737, 9.354, 9.967], [6.312, 1.878, 12.136], [1.781, 4.194, 12.323], [9.245, 4.48, 8.452], [2.243, 1.184, 8.135], [7.773, 6.522, 7.82], [9.052, 6.623, 11.86], [4.492, 7.083, 11.77], [9.147, 3.828, 6.944], [1.614, 5.299, 5.686], [5.271, 3.108, 12.144], [8.038, 7.598, 5.483], [1.598, 0.23, 5.733], [6.657, 4.666, 9.079], [1.607, 3.85, 6.49], [4.051, 5.562, 9.002], [10.165, 6.702, 6.849], [6.602, 9.758, 5.962], [7.219, 1.028, 11.115], [1.216, 6.734, 6.409], [1.521, 1.596, 13.167], [5.365, 7.041, 13.146], [5.036, 9.618, 9.934], [2.69, 1.112, 6.565], [6.444, 5.804, 13.424], [2.964, 6.563, 12.035], [9.567, 9.611, 11.552], [4.459, 8.461, 10.89], [1.117, 0.019, 13.511], [8.066, 5.465, 9.0], [4.87, 3.566, 10.603], [8.533, 0.357, 11.774], [8.619, 6.443, 6.447], [5.19, 9.317, 8.334], [2.451, 5.576, 8.757], [8.099, 9.102, 6.113], [5.554, 3.974, 23.7], [4.084, 7.474, 25.087], [2.788, 2.228, 25.462], [4.172, 2.223, 21.804], [5.23, 9.224, 25.513], [1.531, 4.149, 19.822], [6.312, 0.499, 20.354], [8.083, 3.976, 23.51], [9.488, 5.673, 21.528], [6.67, 5.724, 23.991], [1.419, 2.227, 23.987], [1.682, 2.259, 21.886], [0.412, 6.421, 15.095], [9.479, 7.606, 19.657], [1.421, 9.226, 23.985], [0.381, 5.733, 20.02], [10.482, 2.224, 25.514], [2.857, 0.604, 21.424], [6.947, 2.94, 16.426], [2.789, 9.229, 25.46], [2.787, 5.73, 25.461], [4.084, 0.474, 25.09], [8.399, 3.906, 21.363], [4.073, 9.535, 18.365], [2.854, 3.984, 21.368], [4.144, 9.394, 21.248], [4.333, 4.069, 19.924], [6.857, 3.973, 19.967], [5.704, 9.036, 19.915], [2.834, 7.476, 23.503], [1.73, 9.191, 21.888], [5.228, 5.724, 25.512], [6.917, 7.374, 19.828], [8.038, 5.727, 25.466], [6.927, 2.335, 21.896], [5.467, 2.353, 20.316], [0.304, 3.977, 23.701], [7.016, 9.094, 21.772], [0.305, 7.476, 23.7], [10.482, 9.226, 25.513], [9.334, 7.476, 25.093], [9.319, 2.181, 21.14], [6.091, 5.395, 17.972], [5.524, 5.715, 20.283], [8.83, 4.852, 16.548], [8.704, 9.109, 18.12], [4.082, 3.973, 25.091], [8.084, 0.476, 23.508], [0.594, 6.14, 17.849], [8.04, 2.228, 25.467], [8.085, 7.475, 23.508], [7.717, 3.96, 18.072], [1.646, 5.771, 21.799], [6.671, 2.226, 23.992], [4.157, 5.775, 21.758], [9.72, 9.015, 21.7], [6.92, 5.753, 21.843], [2.833, 0.476, 23.504], [5.556, 0.476, 23.7], [9.336, 0.474, 25.091], [0.305, 0.476, 23.696], [1.419, 5.727, 23.987], [3.081, 7.529, 21.384], [5.23, 2.225, 25.517], [6.672, 9.225, 23.99], [8.08, 0.565, 21.367], [5.558, 7.475, 23.699], [9.334, 3.975, 25.094], [8.039, 9.228, 25.465], [8.269, 7.408, 21.375], [2.831, 3.976, 23.506], [10.481, 5.726, 25.515], [0.327, 9.242, 18.285], [3.637, 1.326, 19.565], [9.955, 2.48, 16.038], [8.89, 7.669, 16.66], [5.346, 0.487, 16.391], [9.296, 4.421, 19.296], [5.512, 1.968, 18.205], [2.3, 8.438, 16.409], [9.122, 10.283, 19.757], [6.794, 9.72, 18.243], [2.573, 0.986, 17.001], [5.325, 6.091, 16.447], [7.998, 2.009, 18.425], [9.189, 2.719, 13.408], [3.767, 5.464, 16.17], [1.511, 7.589, 19.999], [10.216, 0.161, 14.354], [0.363, 9.136, 20.239], [7.028, 1.181, 16.932], [7.431, 1.106, 14.947], [5.064, 7.77, 16.579], [4.39, 7.327, 19.774], [9.172, 1.656, 14.73], [6.5, 5.769, 15.046], [8.637, 0.171, 16.828], [9.95, 6.229, 16.503], [4.063, 0.712, 17.821], [0.246, 2.054, 18.671]]}, "structure_after_r2SCAN": {"cell_angstrom": [10.5, 10.5, 31.0], "elements": "O O O O O O O O O Si O O Si Si O Si Si Si O O O O O O O Si O O O O O Si O O O O O O O O O O Si Si Si O Si O O O Si O O O Si Si O O Si Si Si O Si O Si Si O O Si O Si Si O Hf O O O O O O O Hf Hf O O O Hf Hf O Hf O O O Hf Hf O Hf O O O Hf O O O O O O Hf O O O O Hf O O Hf O Hf Hf O O O O Hf O Hf O O O O O Hf O Hf Hf O Hf Hf O Hf O Hf O O O O O O O O O Ba O O O Mo O O O O O Mo Mo O O O Mo O O Mo Mo Ba", "tags": "1001000100101011101011011101100011011110001100100000001011101111101100002221211212211121211222111111121212112122211111221221121112222212212221221111111111111111111111111111", "positions_angstrom": [[3.876, 0.374, 10.027], [7.977, 2.748, 7.11], [0.426, 9.484, 7.692], [1.105, 1.267, 20.241], [2.584, 2.646, 5.982], [4.185, 0.449, 6.444], [9.515, 9.741, 5.506], [1.555, 5.672, 10.065], [2.039, 4.202, 8.009], [7.746, 1.691, 8.306], [0.422, 9.978, 12.284], [6.371, 1.012, 7.849], [2.727, 1.328, 9.632], [0.568, 9.525, 6.066], [5.789, 4.482, 13.054], [5.286, 4.991, 9.87], [1.568, 5.767, 11.688], [9.56, 9.828, 8.48], [6.348, 10.335, 10.518], [1.297, 8.131, 5.568], [8.573, 6.154, 10.358], [1.949, 10.006, 14.545], [8.597, 4.931, 5.868], [8.85, 8.262, 12.014], [7.54, 2.088, 9.859], [2.278, 2.766, 12.33], [0.085, 3.268, 6.48], [7.904, 6.048, 12.875], [5.504, 6.22, 10.863], [8.351, 9.051, 7.725], [9.152, 0.88, 8.31], [5.559, 10.349, 7.102], [3.83, 2.654, 12.754], [0.092, 6.294, 12.099], [2.138, 6.81, 7.744], [2.128, 2.312, 10.661], [9.812, 9.458, 9.993], [6.303, 1.977, 12.142], [1.798, 4.296, 12.317], [9.245, 4.48, 8.452], [2.243, 1.184, 8.135], [7.773, 6.522, 7.82], [9.009, 6.658, 11.863], [4.471, 7.15, 11.731], [9.147, 3.828, 6.944], [1.614, 5.299, 5.686], [5.257, 3.206, 12.236], [8.038, 7.598, 5.483], [1.598, 0.23, 5.733], [6.657, 4.666, 9.079], [1.607, 3.85, 6.49], [4.051, 5.562, 9.002], [10.165, 6.702, 6.849], [6.602, 9.758, 5.962], [7.19, 1.109, 11.126], [1.216, 6.734, 6.409], [1.402, 1.734, 13.11], [5.332, 7.146, 13.088], [5.023, 9.678, 9.929], [2.69, 1.112, 6.565], [6.407, 5.94, 13.487], [2.937, 6.646, 11.97], [9.521, 9.666, 11.592], [4.426, 8.523, 10.852], [0.894, 0.252, 13.691], [8.066, 5.465, 9.0], [4.884, 3.653, 10.679], [8.485, 0.411, 11.768], [8.619, 6.443, 6.447], [5.19, 9.317, 8.334], [2.451, 5.576, 8.757], [8.099, 9.102, 6.113], [5.392, 4.998, 23.86], [3.923, 8.499, 25.248], [2.627, 3.252, 25.623], [4.014, 3.224, 21.938], [5.069, 10.248, 25.673], [1.387, 5.185, 19.966], [6.204, 1.503, 20.49], [7.922, 5.0, 23.67], [9.335, 6.695, 21.688], [6.509, 6.748, 24.151], [1.258, 3.252, 24.148], [1.525, 3.286, 22.03], [0.151, 7.327, 15.189], [9.329, 8.641, 19.835], [1.259, 10.25, 24.146], [0.23, 6.768, 20.184], [10.32, 3.248, 25.674], [2.691, 1.628, 21.587], [6.848, 3.936, 16.517], [2.628, 10.253, 25.62], [2.626, 6.755, 25.622], [3.922, 1.498, 25.25], [8.25, 4.914, 21.552], [4.006, 10.528, 18.465], [2.699, 4.999, 21.525], [3.964, 10.418, 21.364], [4.19, 5.064, 20.087], [6.725, 4.959, 20.123], [5.574, 10.027, 20.078], [2.672, 8.5, 23.663], [1.535, 10.212, 22.024], [5.067, 6.748, 25.673], [6.749, 8.33, 20.01], [7.877, 6.751, 25.627], [6.778, 3.346, 22.056], [5.339, 3.345, 20.484], [0.142, 5.001, 23.861], [6.845, 10.094, 21.916], [0.143, 8.501, 23.86], [10.321, 10.25, 25.673], [9.173, 8.5, 25.253], [9.162, 3.193, 21.275], [5.993, 6.287, 18.048], [5.36, 6.716, 20.459], [8.832, 5.651, 16.738], [8.574, 10.093, 18.242], [3.921, 4.998, 25.251], [7.923, 1.5, 23.669], [0.491, 7.149, 17.968], [7.879, 3.252, 25.628], [7.924, 8.499, 23.669], [7.622, 4.905, 18.27], [1.487, 6.812, 21.938], [6.51, 3.25, 24.153], [4.002, 6.796, 21.92], [9.525, 10.11, 21.856], [6.766, 6.746, 22.01], [2.672, 1.501, 23.664], [5.394, 1.5, 23.861], [9.175, 1.499, 25.252], [0.144, 1.5, 23.857], [1.258, 6.752, 24.147], [2.913, 8.549, 21.538], [5.069, 3.249, 25.678], [6.51, 10.25, 24.15], [7.962, 1.56, 21.521], [5.396, 8.499, 23.86], [9.172, 5.0, 25.255], [7.878, 10.253, 25.626], [8.102, 8.413, 21.548], [2.67, 5.0, 23.666], [10.32, 6.75, 25.676], [0.173, 10.276, 18.436], [3.514, 2.301, 19.686], [9.947, 3.206, 15.837], [8.672, 8.535, 16.87], [5.276, 1.471, 16.522], [9.162, 5.437, 19.464], [5.435, 2.98, 18.343], [2.153, 9.283, 16.942], [8.983, 11.297, 19.87], [6.675, 10.623, 18.416], [2.508, 1.994, 17.115], [5.171, 6.475, 16.424], [7.937, 2.966, 18.508], [9.212, 3.04, 13.174], [3.834, 5.44, 16.263], [1.355, 8.636, 20.129], [9.983, 0.605, 14.44], [0.2, 10.191, 20.414], [6.922, 2.215, 17.017], [7.31, 2.118, 14.979], [4.553, 8.074, 16.343], [4.218, 8.324, 19.923], [9.094, 2.251, 14.685], [6.451, 6.161, 15.074], [8.456, 1.114, 16.853], [9.79, 7.146, 16.653], [3.981, 1.722, 17.966], [0.195, 3.098, 18.732]]}, "run_times": ["melt and quench of 2 cells with the learned potential PET-MAD, 64 runs (172 atoms): 2,215 to 5,011 s each on 4 vCPUs (AMD EPYC, Intel Xeon).", "r²SCAN relaxation, 128 runs (172 atoms): 112 to 2,247 s each on 16 vCPUs (AMD EPYC, Intel Xeon).", "HSE06 single point, 4 runs (172 atoms): 556 to 752 s each on 16 vCPUs (AMD EPYC, Intel Xeon)."]}